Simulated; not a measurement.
{"formula": "K2Rh2SnO6", "space_group": "C2/m", "property": "spin–orbit splittings at the band edges", "method": {"name": "r²SCAN with spin–orbit coupling", "program": "dft", "known_error": "In our tests on 11 semiconductors with no atom heavier than tellurium, r²SCAN's split-off energies were typically 5% under the measured ones (in Carrier and Wei, arXiv:cond-mat/0403409), while its gaps are usually too narrow, and its spin splittings have had only one test against measurement (Sakano et al., arXiv:1205.3005)."}, "notes": ["The bands, and so the gap, were made self-consistent with spin–orbit coupling, with no atom moved.", "The crystal has an inversion, which with time reversal keeps every level twofold, so no band's spins are split.", "Coordinates of k are in the reciprocal axes of the conventional cell.", "The remaining notes are on the crystal's structure and ground state.", "In our tests on compounds of Rh, Ir, Pd, Pt or Au with oxygen or a halogen, the gap in r²SCAN was typically 30 to 50% narrower than HSE06's, which may itself be too wide."], "values": {"r²SCAN_gap_without_the_coupling_eV": 2.14, "r²SCAN_gap_with_the_coupling_eV": 2.12, "valence_top_at": "near k = (0.49, 0.48, 0.03)", "conduction_bottom_at": "near k = (0.28, 1, 0.26)", "valence_spin_splitting_meV": 0, "valence_spin_splitting_coefficient_α_eV_Å": 0, "conduction_spin_splitting_meV": 0, "conduction_spin_splitting_coefficient_α_eV_Å": 0}, "structure": {"cell": {"a": 5.402, "b": 9.442, "c": 6.389, "beta": 108.06}, "sites": [["K", "4g", 0, 0.1711, 0], ["Rh", "4h", 0, 0.3336, 0.5], ["Sn", "2c", 0, 0, 0.5], ["O", "4i", 0.275, 0, 0.3301], ["O", "8j", 0.2285, 0.169, 0.6689]], "relaxed_in": "r²SCAN", "starting_structure": "a calculated one from the Alexandria database"}, "ground_state": {"method": "r²SCAN", "program": "dft", "energy_above_hull_meV_per_atom": 0, "magnetic_order": "none"}, "notes_on_the_results": {"notes": ["Without the coupling, neither edge is a threefold level that lies clear of the other bands, so no split-off energy is given."]}, "run_times": {"this_property": ["r²SCAN+SOC single point with band energies (11 atoms, 80 k-points, with a search for the band edges over many further k-points): 17 s on 16 vCPUs (Intel Xeon)."]}}